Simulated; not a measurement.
{"formula": "Co5(TeO3)4Br2", "space_group": "C2/c", "property": "band gap", "method": {"name": "HSE06, without phonons or spin–orbit coupling, but for the values that name the coupling", "program": "dft", "known_error": "In our tests on 44 magnetic insulators of 3d metals, HSE06 missed the measured gap, mostly an edge of absorption, by 0.7 eV on average, and was usually too wide."}, "notes": ["Excitations within a partly filled d shell can absorb light far below this gap.", "That is with the moments along c, and is only an estimate, since a magnet's band edges may be other states in the two methods.", "The remaining notes are on the crystal's structure and ground state.", "r²SCAN+U+rVV10 can choose the wrong magnetic order, or give one to a crystal that really has none."], "caution": "The crystal's structure or ground state is in some doubt; see the notes after the results.", "values": {"band_gap_eV": 3.94, "gap_type": "direct", "valence_top_at": "Γ", "conduction_bottom_at": "Γ", "least_direct_gap_eV": 3.94, "band_gap_with_spin_orbit_eV": 3.92, "sizes_of_the_largest_moments_within_atomic_spheres_μB": {"Co": 2.6}}, "structure": {"cell": {"a": 20.075, "b": 5.258, "c": 16.299, "beta": 124.04}, "sites": [["Co", "4e", 0, 0.2365, 0.25], ["Co", "8f", 0.0082, 0.2201, 0.618], ["Co", "8f", 0.0872, 0.2196, 0.4721], ["Te", "8f", 0.1249, 0.3118, 0.1395], ["Te", "8f", 0.1451, 0.2889, 0.8767], ["Br", "8f", 0.2407, 0.3168, 0.6019], ["O", "8f", 0.0413, 0.1638, 0.1456], ["O", "8f", 0.0634, 0.4951, 0.3673], ["O", "8f", 0.0698, 0.3919, 0.5686], ["O", "8f", 0.0773, 0.0097, 0.8554], ["O", "8f", 0.0938, 0.1388, 0.021], ["O", "8f", 0.1132, 0.34, 0.7477]], "relaxed_in": "r²SCAN+U+rVV10 (U = 2.3 eV on Co)", "starting_structure": "a calculated one from the Materials Project"}, "ground_state": {"method": "r²SCAN+U+rVV10", "program": "dft", "energy_above_hull_meV_per_atom": 0, "band_gap_eV": 3.1, "band_gap_with_spin_orbit_eV": 3.08, "magnetic_order": "antiferromagnetic", "kind_of_order_is_decided_in_this_method": false}, "notes_on_the_results": {"notes": ["The gap with spin–orbit coupling is HSE06's, less the 0.02 eV that the coupling takes from the gap in r²SCAN+U+rVV10 on this structure.", "The remaining notes are on the crystal's structure and ground state.", "The magnetic order is undecided, since the lowest states are too close to rank with confidence.", "The gap depends on the order: in r²SCAN+U+rVV10 and on the same k-points, another state, with a net moment of 3.0 μB per formula unit, has a gap that is 0.08 eV narrower."]}, "run_times": {"this_property": ["HSE06 single point with band energies (46 atoms, 10 k-points, bands at 6 k-points, spin-polarised): 3.3 min on 32 vCPUs (AMD EPYC)."]}}